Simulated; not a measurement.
{"formula": "Lu3Al5O12", "space_group": "Ia-3d", "property": "point defect", "of": {"defect": "Si on Al's site", "site": ["Al", "24d", 0.375, 0, 0.25]}, "method": {"name": "r²SCAN supercell at one k-point, searched from several starting structures in PBEsol, relaxed in VASP, given its energies by single points in our DFT code, corrected for its size, and set against HSE06's band edges", "program": "VASP 6.6.1 for the supercells' structures, with our DFT code for their energies, our DFT code for the band edges and the permittivity, and pydefect 0.10.1 for the correction", "known_error": "Twenty donors' levels were 0.15 eV from measured ones on average, but the seven deeper than 0.1 eV were 0.4 off and the worst 1.4; formation energies were 0.5 eV off for Schottky and Frenkel pairs, nearly all in halides, and a like calculation of neutral oxygen vacancies was 0.8 eV off. All those tests but the oxygen vacancies' had VASP's energies for the supercells, and not our DFT code's. The cells weren't relaxed again in our DFT code, which would usually change the energies only slightly."}, "notes": ["Charges from +1 to −1 were calculated, in a supercell of 80 atoms whose images lie 10.3 Å apart. There, at one mean-value k-point, away from Γ, VASP relaxed twelve defect structures with PBEsol, and then, with r²SCAN, the best at each charge that the defect held. A relaxation stops, often at its first step in the second functional, once it is predicted to gain under 4 meV more in the first or 8 meV in the second, and that gain is counted. One that runs out of steps may have up to 50 meV left. The size correction (after Kumagai and Oba) uses a static permittivity of 11.7. Of two sites it is on the one that is lowest at a charge of +1, by 0.68 eV in PBEsol. Its other charges were started only there, and on another site its levels may differ.", "The remaining notes are on the crystal's structure and ground state.", "The gap in r²SCAN is typically 20 to 30% too narrow, by our tests."], "caution": "Some of these results are doubtful; see the notes after them.", "structure": {"cell": {"a": 11.898}, "sites": [["Lu", "24c", 0.125, 0, 0.25], ["Al", "16a", 0, 0, 0], ["Al", "24d", 0.375, 0, 0.25], ["O", "96h", 0.0298, 0.0522, 0.6495]], "relaxed_in": "r²SCAN", "starting_structure": "a calculated one from the Materials Project"}, "values": {"host_band_gap_eV": 6.64, "stable_charges": [1, 0], "further_charges_may_be_stable": true, "transition_levels": [{"charges": "+1/0", "above_valence_band_eV": null, "below_conduction_band_eV": null}], "formation_energy_with_fermi_level_at_valence_band_top_eV": {"+1": -4.5, "0": null, "-1": 8.48}, "formation_energy_with_fermi_level_in_mid_gap_eV": -1.18, "growth_for_these_energies": {"favours_the_defect": "most", "chemical_potentials_from_elements_at_0_K_eV": {"Si": 0.0, "Al": -1.34}, "in_equilibrium_with": ["elemental Si", "solid Al₂O₃ from the Materials Project", "solid Lu₂Si₂O₇ from the Materials Project"]}, "unpaired_electrons": {"+1": 0, "0": 1}}, "ground_state": {"method": "r²SCAN", "program": "our DFT code", "energy_above_hull_meV_per_atom": 0, "magnetic_order": "none"}, "notes_on_the_results": {"notes": ["Aligned by the mean electrostatic potential, HSE06's valence-band top lies 1.00 eV below r²SCAN's, and its conduction-band bottom 0.35 eV above r²SCAN's, whose gap is 5.29 eV with the supercell's settings. Unless it is said below, a deep level stays put while those edges move, so its depth changes by that edge's shift.", "The formation energies and levels are from single points in our DFT code with r²SCAN, at the same k-point, on the structures that VASP relaxed: the perfect cell's and the defect's at charges of +1 and −1, and also as the trapped electron distorts it. The elements' energies are our DFT code's too, as the chemical potentials are. The structures, the spins, the orbitals that decide which states count and the relaxation that follows a capture are VASP's. So are r²SCAN's own gap and band edges above.", "It isn't known whether the defect can turn negative.", "At a charge of +1, it has 4 O at 1.64 Å, where Al had 4 O at 1.76 Å. At a charge of 0 the defect has the localised electron. It is shared by two Lu, which close from 3.70 to 3.49 Å and hold 31% and 25% of its orbital.", "At a charge of −1 it or the atoms near it can rearrange, but the best such structure that was found misses being stable by 0.30 eV where it comes nearest: it has 3 O at 1.67 to 1.70 Å, where Al had 4 O at 1.76 Å (of which 1 O is now 2.85 Å away), and lies 0.9 Å off the site.", "The following capture's numbers are only for information, and aren't settled, since the energy of one of its two charges isn't. At a charge of 0 the defect can capture a hole from the valence-band top, which frees 6.04 eV. The atoms then move, by 2.9 amu^½ Å in mass-weighted distance, and give 0.97 eV to phonons, so the emission peaks at 5.07 eV. Of that relaxation, 0.39 eV is the correction for the cell's size, mostly for the ions' polarisation beyond it. The motion and its forces are only those within the cell. By the forces that set off that motion, the phonons' mean energy is 60 meV, and so the Huang–Rhys factor is 16. That makes the band 0.57 eV wide at half its height in the cold, and 0.63 eV at 300 K. The two states' parabolas cross 6.6 eV up, which is the classical barrier to capture without light. Any error in HSE06's gap passes into these energies.", "At a charge of 0 the electron is loosely trapped. In our tests such ones came out up to 1.1 eV deeper than in HSE06, so that charge's energy and levels aren't settled.", "These numbers aren't settled, and are only for information. With the Fermi level at the valence-band top, the formation energy came out at 1.54 eV at a charge of 0. A localised carrier's energy is from an orbital of the distorted cell without it, and moves with its band edge from r²SCAN to HSE06. Counted from the valence-band top, the runs put the level (+1/0) at 6.04 eV.", "O₂ is taken as no richer than at 1000 K and 1 bar, and all else is at 0 K. With the Fermi level less than 4.50 eV above the valence-band top its energy is below zero, so it would form until it had pushed the Fermi level back.", "Only the nearest neighbours are listed, so longer bonds may be left out. HSE06 often makes so wide a gap too narrow, by a few tenths of an eV or, in the widest, by over 2 eV, so levels may lie further from one edge or both than is given, and one just inside the true gap may be missed. The edges' error also passes into the formation energies of charged states, and of those with a shallow or localised carrier."]}, "run_times": {"this_property": ["Our DFT code, r²SCAN single point, 5 runs (80 atoms): from 20 s to 74 s (both of those: 1 k-point, charged cell) on 4 vCPUs (Intel Xeon), summing to 3.7 min.", "Our DFT code, HSE06 single point (80 atoms, 2×2×2 k-mesh): 4.0 min on 16 vCPUs (Intel Xeon).", "Our DFT code, r²SCAN single point with band energies, 3 runs (80 atoms, 3×3×3 k-mesh): from 29 s (bands at 4 k-points) to 2.4 min (bands at 11 k-points) on 4 vCPUs, summing to 4.2 min.", "Our DFT code, r²SCAN DFPT Γ-point phonons, permittivity and Born charges with their ground state (80 atoms, 3×3×3 k-mesh, further k-points of its own for the field's response): 3.8 min on 16 vCPUs (AMD EPYC).", "pydefect, finite-size charge corrections, 16 runs: 2 to 3 s each on 4 vCPUs, summing to 37 s.", "Its runs, timed or not, include those on the perfect crystal, and any on an element, but not those behind its hull of competing phases."]}}